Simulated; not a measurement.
{"formula": "CH8CuN2O5P2", "space_group": "C2/c", "property": "band gap and magnetic moments under pressure", "method": {"name": "r²SCAN+rVV10, from cells of slightly less and more volume with the shape and atoms relaxed, at 0 K", "program": "dft", "known_error": "In our tests of r²SCAN on nine mostly stiff crystals without moments, the gap's dE/d ln V was on average 1.0 eV from the measured one and its dE/dP 7 meV per GPa, though a soft crystal's error per GPa can be many times that, and those tests say nothing of a magnet's slopes."}, "notes": ["Its molecules, chains or layers are only weakly bound to one another, so the modulus, and any slope per GPa, is rough.", "The remaining notes are on the crystal's structure and ground state.", "r²SCAN binds monovalent Cu in oxides too weakly against divalent Cu and the metal, by about 0.1 eV for each Cu atom in our test against measurement. So it makes Cu₂O unstable against CuO and Cu, though the real one is stable.", "Without a U, the gap in r²SCAN+rVV10 of a compound with moments on an open d shell can be several times too narrow.", "r²SCAN+rVV10 can choose the wrong magnetic order, or give one to a crystal that really has none."], "caution": "The crystal's structure or ground state is in some doubt; see the notes after the results.", "values": {"gap_slope_with_pressure_meV_per_GPa": -61.0, "gap_slope_with_log_volume_eV": 1.17, "least_direct_gap_slope_with_log_volume_eV": 1.2, "log_moment_slope_with_log_volume": 0.04, "hydrostatic_bulk_modulus_GPa": 19.2}, "structure": {"cell": {"a": 11.878, "b": 7.375, "c": 8.174, "beta": 99.43}, "sites": [["N", "8f", 0.074, 0.4275, 0.3619], ["H", "8f", 0.0652, 0.4368, 0.8785], ["H", "8f", 0.1142, 0.3526, 0.4581], ["H", "8f", 0.2235, 0.0483, 0.3421], ["H", "8f", 0.2263, 0.2589, 0.1704], ["Cu", "4a", 0, 0, 0], ["C", "4e", 0, 0.3344, 0.25], ["P", "8f", 0.1795, 0.1245, 0.7963], ["O", "4e", 0, 0.1635, 0.25], ["O", "8f", 0.0973, 0.1784, 0.913], ["O", "8f", 0.1361, 0.1337, 0.6109]], "relaxed_in": "r²SCAN+rVV10", "starting_structure": "a measured one from the Crystallography Open Database"}, "ground_state": {"method": "r²SCAN+rVV10", "program": "dft", "energy_above_hull_meV_per_atom": 246, "band_gap_eV": 1.2, "magnetic_order": "ferromagnetic", "kind_of_order_is_decided_in_this_method": false}, "notes_on_the_results": {"notes": ["With 2% less and more volume (steps of 0.02 in ln V), and the shape and atoms relaxed, in the same magnetic order, the pressure changes by +0.42 and −0.35 GPa, which is a bulk modulus of 19.2 GPa. Each 1% of volume changes a by 0.76%, b by 0.11% and c by 0.16%, and the angles too.", "The r²SCAN+rVV10 gap changes by −25 meV when squeezed and by +22 meV when stretched, so dE/d ln V is 1.17 eV and dE/dP is −61.0 meV per GPa.", "The least direct gap changes by −26 meV when squeezed and by +22 meV when stretched, so its dE/d ln V is 1.20 eV and its dE/dP is −62.5 meV per GPa.", "The integral of the spin density's size, which is 0.06 μB per atom, changes by −0.08% when squeezed and by +0.08% when stretched, so d ln m/d ln V is 0.04. The net moment doesn't change.", "The remaining notes are on the crystal's structure and ground state.", "Its volume ends 5% smaller than in the measured structure from which it began. The calculation leaves out thermal and zero-point expansion.", "The magnetic order is undecided, since the lowest states are too close to rank with confidence.", "The gap depends on the order: in r²SCAN+rVV10 and on the same k-points, another state, with opposed spins and no net moment, has a gap that is 0.21 eV wider."]}, "run_times": {"this_property": ["r²SCAN+rVV10 relaxation in a fixed cell, 9 runs (38 atoms, 128 k-points, spin-polarised): from 32 s (5 steps) to 75 s (7 steps) on 16 vCPUs, summing to 7.5 min.", "r²SCAN+rVV10 single point with band energies, 3 runs (38 atoms, 128 k-points, spin-polarised): from 16 s (bands at 34 k-points) to 28 s (bands at 33 k-points) on 16 vCPUs (AMD EPYC), summing to 61 s.", "Together these used 2.3 vCPU-hours."]}}